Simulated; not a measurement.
{"series": "Permittivity and gap: rock-salt MgO with 2 Be for Mg in 16 formula units, with its cations in a quasi-random order, as a (hkl) film clamped to the lattice of NbN", "what_changes": "the film's plane", "about": "These values are gathered from the members' own records, and the series may have further members that aren't given here. A pair of members is compared in the methods that have both. The methods disagree on it if two put it in opposite orders, each by more than any stated margin, and it's otherwise too close to tell if one is within that margin. Signs are counted likewise. A percentage is null where the mean size is within the margin. Agreement between methods doesn't show that they're right.", "quantities": [{"quantity": "1000 over the static permittivity normal to the film", "methods_and_checks": ["DFT in VASP at 0 K, in small ordered cells, from structures that the learned potential PET-MAD proposed. Each functional has its own relaxations. Of the checks against measurements that bear on such cells, r²SCAN+rVV10 passed 2 and missed 2, as the members' records say. It missed the check of changes with doping and alloying. A doped cell is one arrangement in one shape of cell, either of which can decide the sign of a change. Measured films of about Mg₁₃Be₃O₁₆ have a permittivity of 18 (Lee and others), nearly twice MgO's, which this method misses: r²SCAN+rVV10 gives about 9.6, against MgO's 9.5."], "members": [{"member": "(001)", "note": "By formal charges, its ions' shifts give a polarisation in µC/cm² of 22 in r²SCAN+rVV10, 21.2 in PBEsol and 21.4 in the LDA.", "r²SCAN+rVV10": 137.3, "PBEsol": 125.4, "LDA": 130.2}, {"member": "(111)", "note": "By formal charges, its ions' shifts give a polarisation in µC/cm² of 22.6 in r²SCAN+rVV10, 22 in PBEsol and 22.2 in the LDA.", "r²SCAN+rVV10": 82.3, "PBEsol": 81.5, "LDA": 84.8}], "agreement": {"margin": 0.9, "all methods": {"on_each_member's_sign": {"agree": 2, "disagree": 0}, "on_each_pair's_order": {"agree": 1, "disagree": 0}}, "PBEsol against r²SCAN+rVV10": {"on_each_member's_sign": {"agree": 2, "disagree": 0}, "on_each_pair's_order": {"agree": 1, "disagree": 0}, "mean_difference": -6.35, "mean_absolute_difference_as_percent_of_the_mean_size": 5.8, "mean_absolute_difference_in_changes_between_members_as_percent_of_their_mean_size": 20.2}, "LDA against r²SCAN+rVV10": {"on_each_member's_sign": {"agree": 2, "disagree": 0}, "on_each_pair's_order": {"agree": 1, "disagree": 0}, "mean_difference": -2.3, "mean_absolute_difference_as_percent_of_the_mean_size": 4.4, "mean_absolute_difference_in_changes_between_members_as_percent_of_their_mean_size": 17.5}}}, {"quantity": "1000 over the mean static permittivity", "methods_and_checks": ["DFT in VASP at 0 K, in small ordered cells, from structures that the learned potential PET-MAD proposed. Each functional has its own relaxations. Of the checks against measurements that bear on such cells, r²SCAN+rVV10 passed 2 and missed 2, as the members' records say. It missed the check of changes with doping and alloying. A doped cell is one arrangement in one shape of cell, either of which can decide the sign of a change. Measured films of about Mg₁₃Be₃O₁₆ have a permittivity of 18 (Lee and others), nearly twice MgO's, which this method misses: r²SCAN+rVV10 gives about 9.6, against MgO's 9.5."], "members": [{"member": "(001)", "note": "By formal charges, its ions' shifts give a polarisation in µC/cm² of 22 in r²SCAN+rVV10, 21.2 in PBEsol and 21.4 in the LDA.", "r²SCAN+rVV10": 67.1, "PBEsol": 70.9, "LDA": 70.1}, {"member": "(111)", "note": "By formal charges, its ions' shifts give a polarisation in µC/cm² of 22.6 in r²SCAN+rVV10, 22 in PBEsol and 22.2 in the LDA.", "r²SCAN+rVV10": 78.9, "PBEsol": 79.0, "LDA": 82.2}], "agreement": {"margin": 0.7, "all methods": {"on_each_member's_sign": {"agree": 2, "disagree": 0}, "on_each_pair's_order": {"agree": 1, "disagree": 0}}, "PBEsol against r²SCAN+rVV10": {"on_each_member's_sign": {"agree": 2, "disagree": 0}, "on_each_pair's_order": {"agree": 1, "disagree": 0}, "mean_difference": 1.95, "mean_absolute_difference_as_percent_of_the_mean_size": 2.7, "mean_absolute_difference_in_changes_between_members_as_percent_of_their_mean_size": 31.4}, "LDA against r²SCAN+rVV10": {"on_each_member's_sign": {"agree": 2, "disagree": 0}, "on_each_pair's_order": {"agree": 1, "disagree": 0}, "mean_difference": 3.15, "mean_absolute_difference_as_percent_of_the_mean_size": 4.3, "mean_absolute_difference_in_changes_between_members_as_percent_of_their_mean_size": 2.5}}}, {"quantity": "the permittivity between fields of ±1 MV/cm normal to the film", "methods_and_checks": ["DFT in VASP at 0 K, in small ordered cells, from structures that the learned potential PET-MAD proposed. Each functional has its own relaxations. For such cells it has no check against measurements. A doped cell is one arrangement in one shape of cell, either of which can decide the sign of a change."], "members": [{"member": "(001)", "r²SCAN+rVV10": 7.29, "PBEsol": 7.98, "LDA": 7.69}, {"member": "(111)", "r²SCAN+rVV10": 12.2, "PBEsol": 12.3, "LDA": 11.8}], "agreement": {"margin": 0.4, "all methods": {"on_each_member's_sign": {"agree": 2, "disagree": 0}, "on_each_pair's_order": {"agree": 1, "disagree": 0}}, "PBEsol against r²SCAN+rVV10": {"on_each_member's_sign": {"agree": 2, "disagree": 0}, "on_each_pair's_order": {"agree": 1, "disagree": 0}, "mean_difference": 0.395, "mean_absolute_difference_as_percent_of_the_mean_size": 4.1, "mean_absolute_difference_in_changes_between_members_as_percent_of_their_mean_size": 12.0}, "LDA against r²SCAN+rVV10": {"on_each_member's_sign": {"agree": 2, "disagree": 0}, "on_each_pair's_order": {"agree": 1, "disagree": 0}, "mean_difference": 0.0, "mean_absolute_difference_as_percent_of_the_mean_size": 4.1, "mean_absolute_difference_in_changes_between_members_as_percent_of_their_mean_size": 16.3}}}, {"quantity": "the gap, in eV", "methods_and_checks": ["DFT in VASP at 0 K, in small ordered cells, from structures that the learned potential PET-MAD proposed. Each functional has its own relaxations, but for the hybrids and any G₀W₀, which are on the r²SCAN+rVV10 structures. Of the checks against measurements that bear on such cells, HSE06 passed 1 and missed none, as the members' records say. A doped cell is one arrangement in one shape of cell, either of which can decide the sign of a change."], "members": [{"member": "(001)", "r²SCAN+rVV10": 4.86, "PBEsol": 3.99, "LDA": 4.24, "HSE06": 5.78, "dielectric-dependent hybrid": 7.12}, {"member": "(111)", "r²SCAN+rVV10": 4.46, "PBEsol": 3.68, "LDA": 3.88, "HSE06": 5.38, "dielectric-dependent hybrid": 6.68}], "agreement": {"margin": 0.02, "all methods": {"on_each_member's_sign": {"agree": 2, "disagree": 0}, "on_each_pair's_order": {"agree": 1, "disagree": 0}}, "PBEsol against r²SCAN+rVV10": {"on_each_member's_sign": {"agree": 2, "disagree": 0}, "on_each_pair's_order": {"agree": 1, "disagree": 0}, "mean_difference": -0.825, "mean_absolute_difference_as_percent_of_the_mean_size": 17.7, "mean_absolute_difference_in_changes_between_members_as_percent_of_their_mean_size": 22.5}, "LDA against r²SCAN+rVV10": {"on_each_member's_sign": {"agree": 2, "disagree": 0}, "on_each_pair's_order": {"agree": 1, "disagree": 0}, "mean_difference": -0.6, "mean_absolute_difference_as_percent_of_the_mean_size": 12.9, "mean_absolute_difference_in_changes_between_members_as_percent_of_their_mean_size": 10.0}, "HSE06 against r²SCAN+rVV10": {"on_each_member's_sign": {"agree": 2, "disagree": 0}, "on_each_pair's_order": {"agree": 1, "disagree": 0}, "mean_difference": 0.92, "mean_absolute_difference_as_percent_of_the_mean_size": 19.7, "mean_absolute_difference_in_changes_between_members_as_percent_of_their_mean_size": 0.0}, "dielectric-dependent hybrid against r²SCAN+rVV10": {"on_each_member's_sign": {"agree": 2, "disagree": 0}, "on_each_pair's_order": {"agree": 1, "disagree": 0}, "mean_difference": 2.24, "mean_absolute_difference_as_percent_of_the_mean_size": 48.1, "mean_absolute_difference_in_changes_between_members_as_percent_of_their_mean_size": 10.0}}}]}